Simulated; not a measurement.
{"formula": "Ba3BiN2", "space_group": "Cmcm", "property": "refractive index and optical absorption", "method": {"name": "r²SCAN+rVV10 by independent particles, moved to HSE06's gap, without excitons, local fields, phonons or spin–orbit coupling", "program": "dft", "known_error": "We have no test on magnets, and in our tests on 54 other crystals with direct gaps over 1.2 eV, it missed the refractive index measured below the gap by 3% on average."}, "notes": ["The onsets share the error of HSE06's gap. We have no test on such magnets, and in our tests on 44 magnetic insulators of 3d metals HSE06 missed the measured gap by 0.7 eV on average.", "The remaining notes are on the crystal's structure and ground state.", "Without spin–orbit coupling, the gap in r²SCAN+rVV10 of a compound of Pb, Bi or Po can be far wider than the real one, as it is in PbTe and Bi₂Te₃.", "r²SCAN+rVV10 can choose the wrong magnetic order, or give one to a crystal that really has none."], "caution": "Some of these results are doubtful; see the notes after them.", "structure": {"cell": {"a": 8.555, "b": 13.076, "c": 6.542}, "sites": [["Ba", "4c", 0, 0.1535, 0.25], ["Ba", "8g", 0.2294, 0.412, 0.25], ["Bi", "4c", 0, 0.6706, 0.25], ["N", "8e", 0.0771, 0, 0]], "relaxed_in": "r²SCAN+rVV10", "starting_structure": "a calculated one from the Alexandria database"}, "values": {"refractive_index_at_long_wavelengths": 3.02, "electronic_permittivity": 9.14, "refractive_index_at_589_nm": 3.76, "refractive_index_at_589_nm_by_polarisation": {"along a": 4.11, "along b": 3.67, "along c": 3.49}, "birefringence_at_long_wavelengths": 0.224, "birefringence_at_589_nm": 0.624, "abbe_number": null, "onset_of_direct_absorption_at_1_per_μm_eV": 1.37, "onset_above_band_gap_eV": 0.32, "onset_of_direct_absorption_at_10_per_μm_eV": 1.64, "direct_absorption_at_589_nm_per_μm": 15, "efficiency_of_an_ideal_solar_cell_0.5_μm_thick_by_direct_absorption_percent": 23.3}, "ground_state": {"method": "r²SCAN+rVV10", "program": "dft", "energy_above_hull_meV_per_atom": 87, "magnetic_order": "antiferromagnetic"}, "notes_on_the_results": {"notes": ["Every transition is moved up by 0.48 eV, which makes the least direct gap 1.10 eV, as in HSE06. The band gap in HSE06 is 1.05 eV, and without phonons nothing is absorbed between the two.", "The transition across r²SCAN+rVV10's least direct gap is forbidden or nearly so: its Kane energy 2|p|²/m is under 0.01 eV. The first transition at that point whose mean Kane energy is 1 eV or more lies 0.97 eV higher.", "Some polarisation reaches 1 per μm at 1.36 eV, and at 1.46 eV all of them do, a spread of 0.10 eV. By axis, it is first reached at 1.36 eV along a, 1.36 eV along b and 1.46 eV along c.", "Up to 8 eV, the mean ε₂, smoothed by 0.1 eV, has peaks of 5.2 at 1.8 eV and 13 at 2.9 eV.", "Light of 589 nm lies above the direct gap, so the index there is the real part of a complex one, which we haven't tested and which can change fast with the wavelength. The mean index rises by 0.4694 from 656 to 486 nm, for an Abbe number of 5.9, which doesn't count, since the crystal absorbs at or near those wavelengths.", "Sunlight (AM1.5G) offers 45.9 mA/cm² above the band gap of 1.05 eV, of which a film 500 nm thick on a mirror, with no reflection at its front, absorbs 34.0 by direct transitions. With only the radiative loss of a perfect absorber with that gap, a film's efficiency would be 23.3%.", "In a magnet one shift for all transitions is crude, and those within an ion's own shell, which colour many such crystals, are missing. Local fields, which are strong in a molecule or a molecular ion, would lower the index most along its bonds, and can halve the birefringence. If p, d or f levels of Bi form a band edge, spin–orbit coupling mixes them, which can brighten a weak or forbidden transition, though not one that parity forbids, and can shrink the spread between polarisations."]}, "run_times": {"this_property": ["HSE06 single point with band energies (24 atoms, 12 k-points, bands at 8 k-points, spin-polarised): 49 s on 32 vCPUs (Intel Xeon).", "r²SCAN+rVV10 single point with independent-particle optics (24 atoms, 96 k-points, 48-point k-mesh for the optics, 298 bands, k·p interpolation between the k-points, spin-polarised): 2.3 min on 16 vCPUs (AMD EPYC).", "r²SCAN+rVV10 single point with independent-particle optics (24 atoms, 96 k-points, 1 k-point for the optics, 98 empty bands, spin-polarised): 2.4 min on 16 vCPUs (Intel Xeon).", "Together these used 1.7 vCPU-hours."]}}